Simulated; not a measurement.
{"formula": "Li2GeF6", "space_group": "P4_2/mnm", "property": "point defect", "of": {"defect": "Ga on Ge's site"}, "method": {"name": "r²SCAN supercell at one k-point, searched from several starting structures in PBEsol, corrected for its size, and set against HSE06's band edges", "program": "VASP 6.6.1, with our DFT code for the band edges and the permittivity, and pydefect 0.10.1 for the correction", "known_error": "Twenty-four acceptors' levels were 0.26 eV from measured ones on average, and mostly too deep, and localised holes were up to 0.8 eV too deep; formation energies were 0.5 eV off for Schottky and Frenkel pairs, nearly all in halides, and a like calculation of neutral oxygen vacancies was 0.8 eV off."}, "notes": ["Charges from +1 to −1 were calculated, in a supercell of 90 atoms whose images lie 9.9 Å apart. There, at one mean-value k-point, away from Γ, VASP relaxed nine defect structures with PBEsol, and then, with r²SCAN, the best at each charge that the defect held. A relaxation stops, often at its first step in the second functional, once it is predicted to gain under 4 meV more in the first or 8 meV in the second, and that gain is counted. One that runs out of steps may have up to 50 meV left. The size correction (after Kumagai and Oba) uses a static permittivity of 5.6 to 6.3 by axis.", "No charge more negative than −1 was calculated, so any level at which this Ga takes electrons into its own s shell is missing. Only the nearest neighbours are listed, so longer bonds may be left out. HSE06 often makes so wide a gap too narrow, by a few tenths of an eV or, in the widest, by over 2 eV, so levels may lie further from one edge or both than is given, and one just inside the true gap may be missed. The edges' error also passes into the formation energies of charged states, and of those with a shallow or localised carrier.", "The remaining notes are on the crystal's structure and ground state.", "The gap of a halide in r²SCAN is typically 25 to 35% too narrow, by our tests."], "caution": "Some of these results are doubtful; see the notes after them.", "structure": {"cell": {"a": 4.558, "c": 8.756}, "sites": [["Li", "4e", 0, 0, 0.3384], ["Ge", "2a", 0, 0, 0], ["F", "4f", 0.2805, 0.2805, 0], ["F", "8j", 0.3096, 0.3096, 0.3493]], "relaxed_in": "r²SCAN", "starting_structure": "a calculated one from the Materials Project"}, "values": {"host_band_gap_eV": 8.81, "stable_charges": [0, -1], "further_charges_may_be_stable": true, "transition_levels": [{"charges": "0/-1", "above_valence_band_eV": 3.24, "below_conduction_band_eV": 5.57, "kind": "hole localised at the defect"}], "formation_energy_with_fermi_level_at_valence_band_top_eV": {"0": 0.52, "-1": 3.76}, "formation_energy_with_fermi_level_in_mid_gap_eV": -0.65, "growth_for_these_energies": {"favours_the_defect": "most", "chemical_potentials_from_elements_at_0_K_eV": {"Ga": -8.37, "Ge": -9.47}, "in_equilibrium_with": ["F₂ gas at 1000 K and 1 bar", "solid LiGaF₄ (structure by analogy)", "solid Li₃GaF₆ from the Materials Project"]}, "unpaired_electrons": {"0": 1, "-1": 0}, "capture_of_a_carrier": {"charge_before": 0, "captures": "electron", "zero_phonon_line_eV": 5.57, "relaxation_energy_eV": 2.21, "mean_phonon_energy_meV": 47, "huang_rhys_factor": 46.9, "classical_barrier_to_nonradiative_capture_eV": 1.28, "emission_peak_if_radiative_eV": 3.36, "emission_width_at_300_K_eV": 0.89}}, "ground_state": {"method": "r²SCAN", "program": "our DFT code", "energy_above_hull_meV_per_atom": 0, "magnetic_order": "none"}, "notes_on_the_results": {"notes": ["Aligned by the mean electrostatic potential, HSE06's valence-band top lies 1.16 eV below r²SCAN's, and its conduction-band bottom 0.47 eV above r²SCAN's, whose gap is 7.19 eV with the supercell's settings. Unless it is said below, a deep level stays put while those edges move, so its depth changes by that edge's shift.", "At the level (0/−1) the hole is localised on a single F (one with 1 Ga and 2 Li neighbours). Its energy is taken from the orbital that it empties, in the distorted cell with that orbital filled, since r²SCAN would spread it out, and moves with the valence-band top from r²SCAN to HSE06. It isn't known whether the defect can turn positive, since no starting structure put a second hole into the first one's distortion.", "At a charge of −1, it has 6 F at 1.90 Å, where Ge had 6 F at 1.80 Å. At a charge of 0 the defect has the localised hole. 93% of its orbital is on one F. The F's 2 bonds to Li, of 1.87 Å, lengthen by 0.24 Å, and its bond to Ga, of 1.90 Å, lengthens by 0.41 Å.", "At a charge of 0 the defect can capture an electron from the conduction-band bottom, which frees 5.57 eV. The atoms then move, by 3.6 amu^½ Å in mass-weighted distance, and give 2.21 eV to phonons, so the emission peaks at 3.36 eV. Of that relaxation, 0.62 eV is the correction for the cell's size, mostly for the ions' polarisation beyond it. The motion and its forces are only those within the cell. By the forces that set off that motion, the phonons' mean energy is 47 meV, and so the Huang–Rhys factor is 47. That makes the band 0.76 eV wide at half its height in the cold, and 0.89 eV at 300 K. The two states' parabolas cross 1.3 eV up, which is the classical barrier to capture without light. Any error in HSE06's gap passes into these energies. Stiff modes rule the phonons' mean energy, so the Huang–Rhys factor is a lower bound. The electron is taken from its band's edge, though by this method it first traps itself in this crystal, by 1.80 eV, which would lower the zero-phonon line by as much. In our tests in GaN, this method's emission peaks were 0.15 to 0.9 eV too low.", "By this method a hole also traps itself in the perfect crystal, by 1.67 eV, so no more than the rest of its depth binds it to the defect.", "With the Fermi level at the valence-band top, the formation energy is 1.79 eV at a charge of +1. By these runs that charge is never stable, and in a larger cell the defect may not keep it.", "F₂ is taken as no richer than at 1000 K and 1 bar, and all else is at 0 K. With the Fermi level less than 5.05 eV below the conduction-band bottom its energy is below zero, so it would form until it had pushed the Fermi level back."]}, "run_times": {"this_property": ["Our DFT code, r²SCAN single point (18 atoms, 75 k-points): 6 s on 4 vCPUs (AMD EPYC).", "Our DFT code, HSE06 single point with band energies (18 atoms, 32 k-points, bands at 1 k-point): 19 s on 16 vCPUs (Intel Xeon).", "Our DFT code, r²SCAN single point with band energies (18 atoms, 128 k-points, bands at 4 k-points): 16 s on 4 vCPUs (Intel Xeon).", "Our DFT code, r²SCAN DFPT Γ-point phonons, permittivity and Born charges with their ground state (18 atoms, 75 k-points, further k-points of its own for the field's response): 36 s on 16 vCPUs (AMD EPYC).", "pydefect, finite-size charge corrections, 15 runs: 2 to 3 s each on 4 vCPUs, summing to 33 s.", "Its runs, timed or not, include those on the perfect crystal, and any on an element, but not those behind its hull of competing phases."]}}